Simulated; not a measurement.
{"material": "amorphous Si₀.₉Hf₀.₁O₂ on monolayer WS₂", "family": "amorphous insulators on monolayer channels", "design": {"channel": "WS2", "host": "Si", "guest": "Hf", "share": 0.1, "nitrogen": 0}, "what": "one cell of amorphous Si₀.₉Hf₀.₁O₂", "formula": "Hf4O76Si34", "method": "Quenched from the melt with the learned potential PET-MAD, which also gave the vibrations, and relaxed with its cell in r²SCAN (our DFT code). The gap with vibrations is from one snapshot, so its difference from the gap at rest is noisy. A gap is at Γ. It passes over one filled level for every 20 anions, and up to as many empty ones that are spread over fewer than ten atoms. The optical permittivity is from r²SCAN in VASP.", "check_against_measurements": {"summary": "This method failed its check, against 20 barriers for holes by photoemission on MoS₂ and WS₂ of one or more layers. A change of insulator was 1.31 eV off (root mean square), where 0.5 was allowed and predicting no change gives 1.28. The values were 1.0 eV off, and the worst, one each of TiO₂ and ZnO, 2.5 eV. Three changes of channel on silica were 0.95 eV off, against 0.57. Six conduction edges by internal photoemission were from 0.4 eV too low to 1.4 eV too high. These figures are from before hydrogen was tethered to the anions in the melt. The channel's gap, which the barrier for electrons subtracts, is unchecked, as are the density, the permittivity and the bonds.", "properties": {}}, "caveats": ["By our own rule, a cell is partly crystallised if its cations' strongest Bragg peak is over half a perfect crystal's. Glassy ones have 0.15 to 0.4 of it, and some lie between.", "The hybrid's gaps of these glasses can miss those of real films by about 2 eV either way. Silica's is 9.9 eV against a measured 8.9 (Afanas'ev and Stesmans, 2000)."], "quench_ps": 13.8, "partly_crystallised": false, "density_g_cm3": 2.942, "optical_permittivity_zz": 2.335, "gap_ev": {"r2scan": 5.562, "hse06": 6.714, "dielectric_dependent_pbe0": 9.304, "dielectric_dependent_pbe0_with_vibrations": 8.87}, "cations": {"Hf": {"anions_around": 5.5, "median_bond_angstrom": 2.01}, "Si": {"anions_around": 4.0, "median_bond_angstrom": 1.621}}, "largest_force_left_ev_angstrom": 0.026, "structure_from_learned_potential": {"lattice_angstrom": [[11.729, 0.0, 0.0], [0.0, 11.729, 0.0], [0.0, 0.0, 11.729]], "sites_fractional": [["Si", 0.6572, 0.334, 0.2465], ["Si", 0.6411, 0.8731, 0.1563], ["Si", 0.7995, 0.28, 0.6044], ["Hf", 0.0834, 0.3482, 0.5487], ["Si", 0.7091, 0.9881, 0.8182], ["O", 0.4813, 0.4137, 0.5635], ["O", 0.9856, 0.9332, 0.2436], ["O", 0.4948, 0.0933, 0.6818], ["Si", 0.9424, 0.6367, 0.9132], ["O", 0.1872, 0.9501, 0.9467], ["O", 0.6059, 0.5992, 0.5832], ["O", 0.1818, 0.4948, 0.4858], ["Si", 0.8076, 0.5482, 0.2915], ["O", 0.9571, 0.7516, 0.4208], ["O", 0.5611, 0.8802, 0.2682], ["O", 0.1285, 0.1302, 0.8206], ["O", 0.3837, 0.8295, 0.3887], ["O", 0.4889, 0.1087, 0.9331], ["O", 0.2947, 0.554, 0.8892], ["Hf", 0.1479, 0.7988, 0.702], ["O", 0.2214, 0.6661, 0.3787], ["Si", 0.0379, 0.5356, 0.7065], ["Hf", 0.0403, 0.6076, 0.4289], ["Si", 0.4737, 0.0379, 0.0526], ["O", 0.9518, 0.8718, 0.0348], ["O", 0.0341, 0.616, 0.0138], ["O", 0.6382, 0.7534, 0.0848], ["O", 0.6549, 0.5315, 0.0333], ["O", 0.0007, 0.1966, 0.2396], ["Si", 0.3017, 0.4709, 0.1722], ["O", 0.8637, 0.0594, 0.0941], ["Si", 0.2587, 0.7951, 0.4296], ["Si", 0.5677, 0.3288, 0.4956], ["O", 0.7847, 0.7422, 0.5619], ["O", 0.9443, 0.1007, 0.6644], ["O", 0.7629, 0.4252, 0.2472], ["O", 0.1596, 0.8703, 0.3726], ["Si", 0.6823, 0.6766, 0.4981], ["O", 0.8681, 0.9476, 0.5048], ["Si", 0.2543, 0.8812, 0.0466], ["O", 0.5816, 0.3544, 0.3594], ["Si", 0.9266, 0.8771, 0.899], ["O", 0.7693, 0.1522, 0.5547], ["Si", 0.5991, 0.4078, 0.0068], ["Si", 0.1335, 0.6574, 0.099], ["O", 0.5248, 0.9814, 0.4768], ["O", 0.1406, 0.9985, 0.6374], ["O", 0.3852, 0.9282, 0.0425], ["O", 0.0964, 0.4134, 0.7051], ["Si", 0.1158, 0.1935, 0.3166], ["Si", 0.3017, 0.2028, 0.1245], ["O", 0.308, 0.3415, 0.1249], ["O", 0.6668, 0.3295, 0.9179], ["O", 0.1822, 0.5386, 0.1511], ["O", 0.2399, 0.792, 0.5632], ["O", 0.774, 0.8856, 0.1913], ["Si", 0.9002, 0.8136, 0.5304], ["O", 0.7284, 0.1171, 0.8637], ["O", 0.422, 0.1327, 0.1407], ["O", 0.4789, 0.43, 0.9446], ["O", 0.7958, 0.6322, 0.1833], ["O", 0.6894, 0.3489, 0.5572], ["O", 0.9455, 0.5446, 0.8114], ["O", 0.7264, 0.2163, 0.2297], ["O", 0.3267, 0.4717, 0.3077], ["O", 0.3996, 0.5941, 0.4798], ["O", 0.8042, 0.2875, 0.7442], ["O", 0.1671, 0.2115, 0.5992], ["Si", 0.5164, 0.868, 0.3975], ["Si", 0.3596, 0.6553, 0.8114], ["Si", 0.4641, 0.0854, 0.5463], ["O", 0.0825, 0.7316, 0.2064], ["O", 0.1302, 0.6362, 0.7179], ["O", 0.2944, 0.7729, 0.793], ["O", 0.9932, 0.8103, 0.6293], ["O", 0.7323, 0.5965, 0.3966], ["O", 0.4107, 0.5942, 0.6976], ["Si", 0.7238, 0.6452, 0.0659], ["Si", 0.0525, 0.0558, 0.7335], ["Si", 0.4102, 0.5469, 0.9688], ["Si", 0.4722, 0.0455, 0.8096], ["O", 0.3279, 0.0661, 0.5264], ["O", 0.3936, 0.5501, 0.1058], ["O", 0.8166, 0.6586, 0.9643], ["O", 0.3332, 0.035, 0.8117], ["O", 0.8642, 0.2636, 0.9757], ["O", 0.5751, 0.9499, 0.8212], ["O", 0.2548, 0.1609, 0.9999], ["O", 0.228, 0.744, 0.04], ["O", 0.5105, 0.2039, 0.4968], ["O", 0.1989, 0.9214, 0.1658], ["Si", 0.8341, 0.0412, 0.5996], ["Si", 0.2891, 0.546, 0.416], ["Hf", 0.8687, 0.2139, 0.1398], ["Si", 0.4769, 0.5505, 0.5869], ["O", 0.1276, 0.0925, 0.416], ["O", 0.5938, 0.7702, 0.4515], ["O", 0.0037, 0.9563, 0.816], ["O", 0.2204, 0.1684, 0.2286], ["O", 0.918, 0.3191, 0.5495], ["O", 0.5813, 0.351, 0.132], ["O", 0.4655, 0.6602, 0.9073], ["Si", 0.1931, 0.092, 0.5386], ["Si", 0.1039, 0.8644, 0.2476], ["O", 0.7529, 0.9759, 0.6886], ["O", 0.9768, 0.7571, 0.853], ["Si", 0.2294, 0.0734, 0.8969], ["O", 0.7915, 0.902, 0.8891], ["Si", 0.7708, 0.25, 0.8738], ["Si", 0.8918, 0.936, 0.1429], ["O", 0.9398, 0.529, 0.3257], ["O", 0.9829, 0.5498, 0.5755], ["O", 0.5962, 0.982, 0.0826], ["O", 0.1229, 0.3116, 0.3831]]}, "structure_after_r2scan": {"lattice_angstrom": [[11.546, 0.046, 0.05], [0.046, 12.167, -0.327], [0.05, -0.327, 11.601]], "sites_fractional": [["Si", 0.657, 0.344, 0.2447], ["Si", 0.639, 0.8678, 0.1573], ["Si", 0.802, 0.2692, 0.597], ["Hf", 0.0835, 0.3548, 0.5433], ["Si", 0.7038, 0.988, 0.8035], ["O", 0.4876, 0.421, 0.5635], ["O", 0.9847, 0.9334, 0.2402], ["O", 0.4852, 0.0916, 0.6862], ["Si", 0.943, 0.6418, 0.9146], ["O", 0.1824, 0.9561, 0.9688], ["O", 0.6015, 0.612, 0.5906], ["O", 0.1751, 0.5026, 0.4853], ["Si", 0.8059, 0.5572, 0.3008], ["O", 0.9299, 0.7448, 0.3968], ["O", 0.5619, 0.8753, 0.2738], ["O", 0.1221, 0.1126, 0.8298], ["O", 0.3759, 0.8341, 0.3939], ["O", 0.4907, 0.0987, 0.9341], ["O", 0.296, 0.554, 0.8962], ["Hf", 0.1424, 0.7821, 0.7145], ["O", 0.2138, 0.6731, 0.3946], ["Si", 0.039, 0.5263, 0.7142], ["Hf", 0.0303, 0.6193, 0.4559], ["Si", 0.4794, 0.0394, 0.0568], ["O", 0.9544, 0.8776, 0.0196], ["O", 0.0439, 0.636, 0.0073], ["O", 0.6324, 0.7459, 0.0905], ["O", 0.6667, 0.5297, 0.0293], ["O", 0.0096, 0.1949, 0.2233], ["Si", 0.3038, 0.4764, 0.1659], ["O", 0.855, 0.0518, 0.0972], ["Si", 0.252, 0.8007, 0.4442], ["Si", 0.565, 0.3257, 0.4951], ["O", 0.7801, 0.7546, 0.5705], ["O", 0.9288, 0.0859, 0.6946], ["O", 0.7535, 0.4386, 0.261], ["O", 0.1465, 0.8698, 0.3915], ["Si", 0.6735, 0.6899, 0.5071], ["O", 0.8913, 0.94, 0.5171], ["Si", 0.2567, 0.8883, 0.0615], ["O", 0.574, 0.3431, 0.3575], ["Si", 0.932, 0.873, 0.8827], ["O", 0.7866, 0.1432, 0.5399], ["Si", 0.6061, 0.4107, 0.0058], ["Si", 0.1441, 0.6683, 0.098], ["O", 0.5222, 0.9893, 0.475], ["O", 0.1306, 0.0128, 0.6152], ["O", 0.3863, 0.9374, 0.052], ["O", 0.1039, 0.4113, 0.7081], ["Si", 0.1206, 0.1976, 0.3078], ["Si", 0.3126, 0.2127, 0.1216], ["O", 0.3105, 0.3474, 0.1196], ["O", 0.6772, 0.3225, 0.9258], ["O", 0.1891, 0.5496, 0.1386], ["O", 0.2456, 0.802, 0.581], ["O", 0.7764, 0.8773, 0.1822], ["Si", 0.8986, 0.8069, 0.5181], ["O", 0.7193, 0.1126, 0.8568], ["O", 0.435, 0.1449, 0.1395], ["O", 0.4899, 0.4341, 0.9343], ["O", 0.799, 0.6299, 0.1881], ["O", 0.6918, 0.3353, 0.5511], ["O", 0.9462, 0.5397, 0.8215], ["O", 0.7327, 0.234, 0.2149], ["O", 0.3187, 0.4829, 0.3035], ["O", 0.3989, 0.5931, 0.4808], ["O", 0.7986, 0.2742, 0.7379], ["O", 0.1625, 0.2207, 0.5917], ["Si", 0.5106, 0.8717, 0.4033], ["Si", 0.3566, 0.6515, 0.8196], ["Si", 0.4591, 0.0912, 0.5478], ["O", 0.0887, 0.7391, 0.2082], ["O", 0.1315, 0.6257, 0.7211], ["O", 0.2864, 0.7639, 0.8074], ["O", 0.0098, 0.7618, 0.5902], ["O", 0.7214, 0.6121, 0.4002], ["O", 0.4026, 0.5915, 0.7], ["Si", 0.7255, 0.6442, 0.072], ["Si", 0.0544, 0.0448, 0.7294], ["Si", 0.4183, 0.5462, 0.9675], ["Si", 0.4673, 0.0365, 0.8086], ["O", 0.3233, 0.0749, 0.5199], ["O", 0.4049, 0.547, 0.1066], ["O", 0.8185, 0.6695, 0.9712], ["O", 0.3279, 0.017, 0.8168], ["O", 0.8764, 0.2411, 0.9605], ["O", 0.5713, 0.943, 0.8127], ["O", 0.2616, 0.1632, 0.9982], ["O", 0.2391, 0.7543, 0.0456], ["O", 0.5051, 0.2078, 0.5084], ["O", 0.2062, 0.9223, 0.1883], ["Si", 0.8342, 0.037, 0.5994], ["Si", 0.2824, 0.5546, 0.4178], ["Hf", 0.8748, 0.2043, 0.1261], ["Si", 0.4763, 0.5533, 0.5877], ["O", 0.1262, 0.0996, 0.4011], ["O", 0.5832, 0.7812, 0.4672], ["O", 0.0288, 0.9251, 0.7905], ["O", 0.2339, 0.1776, 0.2264], ["O", 0.9213, 0.3117, 0.548], ["O", 0.5787, 0.3655, 0.1322], ["O", 0.4688, 0.6568, 0.9099], ["Si", 0.1866, 0.1033, 0.5278], ["Si", 0.1029, 0.8662, 0.2593], ["O", 0.7302, 0.9821, 0.6672], ["O", 0.9703, 0.7494, 0.8378], ["Si", 0.227, 0.0654, 0.9064], ["O", 0.8015, 0.91, 0.8601], ["Si", 0.772, 0.2377, 0.8675], ["Si", 0.8921, 0.9337, 0.1373], ["O", 0.9371, 0.5348, 0.3435], ["O", 0.9754, 0.5341, 0.5872], ["O", 0.5981, 0.9751, 0.0879], ["O", 0.1235, 0.3136, 0.3774]]}, "run_times": ["r²SCAN and HSE06 on the channel in our DFT code, 2 runs (3 to 12 atoms): 22 to 28 s each on 16 vCPUs (AMD EPYC, Intel Xeon).", "melt, quench and vibrations of the glass with PET-MAD, 6 runs (114 atoms): 2,569 to 2,647 s each on 4 vCPUs (AMD EPYC).", "r²SCAN relaxation of the glass in our DFT code, 6 runs (114 atoms): 123 to 323 s each on 16 vCPUs (AMD EPYC, Intel Xeon).", "levels of the glass in our DFT code, once with HSE06 and twice with dielectric-dependent PBE0, 6 runs (114 atoms): 223 to 369 s each on 16 vCPUs (AMD EPYC, Intel Xeon).", "melt and quench of the film with PET-MAD, 16 runs (135 atoms): 1,842 to 2,416 s each on 4 vCPUs (AMD EPYC).", "relaxation of the sheet on the film with PET-MAD and D3, 16 runs (171 atoms): 439 to 982 s each on 4 vCPUs (AMD EPYC).", "r²SCAN+rVV10 relaxation of the stack in our DFT code, 16 runs (171 atoms): 60 to 138 s each on 16 vCPUs (AMD EPYC, Intel Xeon)."]}